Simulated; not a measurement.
{"formula": "PbBi2Se2S2", "space_group": "R-3m", "property": "orbital make-up of the electronic states", "method": {"name": "r²SCAN+rVV10, with Löwdin's projections of the states", "program": "our DFT code", "known_error": "In our tests on 61 crystals, our DFT code and VASP agreed within 0.05 eV on a centre and 1 point on a share nine times in ten, but another choice of orbitals often changes a share by 10 to 60% of itself, and typically moves a centre by 0.1 eV, or by 0.3 for an early metal's d and 0.7 for a metal's p."}, "notes": ["Our DFT code projects the states on free atoms' orbitals, made orthogonal by Löwdin's method, and our own script averages over energy, so counts and shares are approximate.", "A shell's centre is the mean energy of the middle 80% of its filled states, over all its element's atoms, and its marks are the means around their 10% and 90% points. Its count includes its share of the bonds, so a formally empty shell has one too.", "Energies are from the valence-band top, and states are counted down to −17 eV. A shell may have gaps between its marks, so its centre is a mean and needn't be a level. Weight in a distant band can pull a mark far out, and the centre too.", "The shares of the highest filled and the lowest empty state are means over any states that are degenerate with them. Those within 0.3 eV can differ, since a flatter band nearby can outweigh that state.", "The rest of the states lies in shells that aren't named, such as most elements' outer s, or in no orbital, as between the atoms.", "These states are calculated without spin–orbit coupling, which would split Bi 6p, Pb 6p and Se 4p, and could mix or swap the make-up of the band edges.", "The remaining notes are on the crystal's structure and ground state.", "The ground state's two gaps alone don't show whether spin–orbit coupling has inverted the bands.", "Without spin–orbit coupling, the gap in r²SCAN+rVV10 of a compound of Pb, Bi or Po can be far wider than the real one, as it is in PbTe and Bi₂Te₃.", "With spin–orbit coupling a gap in r²SCAN+rVV10 is usually too narrow, unless the bands are inverted, so it needn't be nearer the real one than the gap without."], "values": {"filled_shells": {"Pb 6s": {"electrons_per_atom": 1.9, "centre_eV": -7.25, "lower_mark_eV": -9.9, "upper_mark_eV": -1.4}, "Pb 6p": {"electrons_per_atom": 1.5, "centre_eV": null, "lower_mark_eV": null, "upper_mark_eV": -1.7}, "Bi 6s": {"electrons_per_atom": 2.0, "centre_eV": -10.43, "lower_mark_eV": -13.8, "upper_mark_eV": -3.8}, "Bi 6p": {"electrons_per_atom": 2.3, "centre_eV": null, "lower_mark_eV": null, "upper_mark_eV": -1.9}, "Se 4p": {"electrons_per_atom": 4.4, "centre_eV": -2.44, "lower_mark_eV": -5.1, "upper_mark_eV": -0.8}, "S 3p": {"electrons_per_atom": 4.7, "centre_eV": -2.69, "lower_mark_eV": -5.5, "upper_mark_eV": -0.9}}, "shares_within_0.3_eV_of_the_valence_band_top_percent": {"Se 4p": 64, "S 3p": 13, "Bi 6s": 10, "Bi 6p": 5, "Pb 6s": 2, "Pb 6p": 2, "the rest": 4}, "shares_within_0.3_eV_of_the_conduction_band_bottom_percent": {"Bi 6p": 46, "Pb 6p": 19, "Se 4p": 8, "S 3p": 3, "Bi 6s": 1, "the rest": 21}, "shares_of_the_highest_filled_state_percent": {"Se 4p": 68, "S 3p": 14, "Bi 6s": 12, "Pb 6s": 3, "the rest": 3}, "shares_of_the_lowest_empty_state_percent": {"Bi 6p": 51, "Pb 6p": 22, "S 3p": 1, "Se 4p": 1, "Bi 6s": 1, "the rest": 25}}, "structure": {"cell": {"a": 4.122, "c": 39.239}, "sites": [["Pb", "3a", 0, 0, 0], ["Bi", "6c", 0, 0, 0.4243], ["Se", "6c", 0, 0, 0.1306], ["S", "6c", 0, 0, 0.2887]], "relaxed_in": "r²SCAN+rVV10", "starting_structure": "a guess, made by putting other elements into another crystal's structure, and relaxing or resizing it with learned potentials"}, "ground_state": {"method": "r²SCAN+rVV10", "program": "our DFT code", "energy_above_hull_meV_per_atom": 1, "magnetic_order": "none"}, "notes_on_the_results": {"notes": ["Part of Pb 6p lies far down, among the s bands, which pull its lower mark down to −12.9 eV, and can pull its centre too, which comes out at −4.62 eV, so neither is given as a value.", "Part of Bi 6p lies far down, among the s bands, which pull its lower mark down to −11.3 eV, and can pull its centre too, which comes out at −4.15 eV, so neither is given as a value."]}, "run_times": {"this_property": ["Our DFT code, r²SCAN+rVV10 single point with density of states (7 atoms, 7×7×7 k-mesh, 16×16×16 k-mesh for the density of states): 21 s on 16 vCPUs (Intel Xeon)."]}}